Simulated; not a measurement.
{"formula": "LuAuSn", "space_group": "F-43m", "property": "effective masses", "method": {"name": "r²SCAN without spin–orbit coupling or phonons, as the bare bands' conductivity masses, averaged over each edge's carriers at 300 K", "program": "The DFT code and BoltzTraP2 26.3.1", "known_error": "Our tests don't cover masses that fail their checks, or that are from a gap under 0.1 eV."}, "notes": ["Carrier masses, by BoltzTraP2 on the DFT code's bands in r²SCAN without spin–orbit coupling, whose gap is 0.07 eV. They are averaged over the carriers in all of a band edge's valleys at 300 K, with one relaxation time. The figures in these notes are only a guide, and aren't given as values.", "The remaining notes are on the crystal's structure and ground state.", "In an intermetallic compound, boride, carbide or silicide of a transition metal, the gap in r²SCAN can be too wide as well as too narrow."], "caution": "Some of these results are doubtful; see the notes after them.", "values": {"electron_mass_mₑ": null, "hole_mass_mₑ": null}, "structure": {"cell": {"a": 6.603}, "sites": [["Lu", "4a", 0, 0, 0], ["Au", "4c", 0.25, 0.25, 0.25], ["Sn", "4b", 0.5, 0.5, 0.5]], "relaxed_in": "r²SCAN", "starting_structure": "a measured one from the Crystallography Open Database"}, "ground_state": {"method": "r²SCAN", "program": "dft", "energy_above_hull_meV_per_atom": 0, "magnetic_order": "none"}, "notes_on_the_results": {"notes": ["Electrons, whose edge lies at X: 0.38 mₑ in all directions. Their density-of-states mass, with all bands and valleys, is 1.39 mₑ. At the edge's own wavevector, the next band lies 1.67 eV higher. Among the states within 0.1 eV of the edge, that vertical distance is no smaller.", "Holes, whose edge lies at Γ: 0.31 mₑ in all directions. Their density-of-states mass, with all bands and valleys, is 1.17 mₑ. Three bands meet at the edge.", "With a gap under 0.1 eV the masses are unsure, since a slight error in the levels could close it, or change a light mass greatly."]}, "run_times": {"this_property": ["r²SCAN single point with band energies, 6 runs (3 atoms, 9×9×9 k-mesh): from 5 s (bands at 35 k-points) to 16 s (bands at 320 k-points) on 4 vCPUs (AMD EPYC), summing to 68 s.", "BoltzTraP2, band interpolation and Boltzmann transport (3 atoms, 4 bands, 544 irreducible k-points): 33 s on 4 vCPUs (AMD EPYC).", "Together these used 6.7 vCPU-minutes."]}}